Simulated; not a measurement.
{"formula": "Ti3Ir3Al2", "space_group": "R3m", "property": "barrier to an atom's migration", "of": {"atom": "Al", "mechanism": "vacancy", "path": "the easiest"}, "method": {"name": "a search for hops in the learned potential PET-OMat, which gave no path to be calculated in r²SCAN", "program": "UPET 0.3.1 and ASE 3.30", "known_error": "Neutral vacancies in crystals with a gap weren't tested against measurements, but plain r²SCAN missed 15 measured barriers of other vacancies by 0.12 eV on average; none of those tests was on a magnet."}, "notes": ["Within one search, any second potential only recalculates the energies, with no atom moved, and its figures aren't given here.", "The values leave out spin–orbit coupling.", "The remaining notes are on the crystal's structure and ground state.", "r²SCAN can choose the wrong magnetic order, or give one to a crystal that really has none."], "caution": "Some of these results are doubtful; see the notes after them.", "values": {"barrier_eV": null}, "structure": {"cell": {"a": 4.342, "c": 21.417}, "sites": [["Ti", "3a", 0, 0, 0], ["Ti", "3a", 0, 0, 0.1258], ["Ti", "3a", 0, 0, 0.5021], ["Ir", "3a", 0, 0, 0.3756], ["Ir", "3a", 0, 0, 0.6262], ["Ir", "3a", 0, 0, 0.8762], ["Al", "3a", 0, 0, 0.2532], ["Al", "3a", 0, 0, 0.7477]], "relaxed_in": "r²SCAN", "starting_structure": "a calculated one from the Alexandria database"}, "ground_state": {"method": "r²SCAN", "program": "dft", "energy_above_hull_meV_per_atom": 19, "magnetic_order": "antiferromagnetic"}, "notes_on_the_results": {"notes": ["No barrier is given, since in the learned potential PET-OMat an atom of Ti leaves its own site and fills the vacancy, which is then no longer one of Al.", "The search ran in the learned potential PET-OMat, in a supercell of 64 atoms that repeats every 8.7 Å, with the crystal's lattice held. The vacancy and its saddles were then relaxed again in a cell of 256 atoms (17.4 Å), whose energies are given.", "The vacancy is lowest at Al1 (1 atom of Ti has moved 2.6 Å). It is 0.04 eV higher at Al2 (1 atom of Ti has moved 2.6 Å).", "Energies are counted from the vacancy's lowest form. The vacancy's lowest hops are one from Al1 to Al2, of 6.09 Å, with its saddle at 6.00 eV; one from Al1 to Al2, of 4.27 Å along ⟨2 −2 1⟩, at 7.96 eV. Of 5 candidate hops, 2 were followed to a saddle.", "As the potential relaxes them, without DFT, the hops that it followed to a saddle cross the crystal in the ab plane at 6.00 eV, which fails a check and may be far off. That figure doesn't count as a value. Every barrier, place, length and energy here, but the perfect crystal's, comes from structures that the learned potential relaxed and DFT didn't.", "The remaining notes are on the crystal's structure and ground state.", "Calculated moments can open a gap as narrow as this crystal's in one that is really a metal, as r²SCAN's do in TaSe₂, though a real gap may also be wider."]}, "run_times": {"this_property": ["The learned potential PET-OMat, relaxations and nudged elastic bands for a vacancy's hops, then single points of the smaller cell in MACE-MPA-0 (63 atoms, at least 2 paths, minima and saddles relaxed again with 255 atoms): 49 min on 16 vCPUs (AMD EPYC)."]}}